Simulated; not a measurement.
{"formula": "CoPt9Cu2", "space_group": "P4/mmm", "property": "orbital make-up of the electronic states", "method": {"name": "r²SCAN, with Löwdin's projections of the states", "program": "our DFT code", "known_error": "In our tests on 61 crystals, our DFT code and VASP agreed within 0.05 eV on a centre and 1 point on a share nine times in ten, but another choice of orbitals often changes a share by 10 to 60% of itself, and typically moves a centre by 0.1 eV, or by 0.3 for an early metal's d and 0.7 for a metal's p."}, "notes": ["Our DFT code projects the states on free atoms' orbitals, made orthogonal by Löwdin's method, and our own script averages over energy, so counts and shares are approximate.", "A shell's centre is the mean energy of the middle 80% of its filled states, over all its element's atoms, and its marks are the means around their 10% and 90% points. Its count includes its share of the bonds, so a formally empty shell has one too.", "Energies are from the Fermi level, and states are counted down to −12 eV. A shell may have gaps between its marks, so its centre is a mean and needn't be a level. Weight in a distant band can pull a mark far out, and the centre too.", "Densities of states are of both spins, and are converged to about 5%, except beside narrow peaks and in dips. Those at the Fermi level are averaged over about 0.1 eV, so beside a steep edge they take in its tail.", "The rest of the states lies in shells that aren't named, such as most elements' outer s, or in no orbital, as between the atoms. Most metals' empty p shells aren't projected on, so their neighbours' counts and shares take in part of that weight.", "These states are calculated without spin–orbit coupling, which would split Pt 5d.", "The remaining notes are on the crystal's structure and ground state.", "r²SCAN puts the magnetic metals Cr, Fe and Co too low in energy beside many of their compounds, so one that has been made can seem unstable, most of all where that element is among its competing phases.", "r²SCAN can give a metal moments that are too large, or that the real one lacks, and can choose the wrong order."], "structure": {"cell": {"a": 3.866, "c": 11.596}, "sites": [["Co", "1a", 0, 0, 0], ["Pt", "1c", 0.5, 0.5, 0], ["Pt", "2e", 0, 0.5, 0.5], ["Pt", "2h", 0.5, 0.5, 0.333], ["Pt", "4i", 0, 0.5, 0.1664], ["Cu", "2g", 0, 0, 0.3343]], "relaxed_in": "r²SCAN", "starting_structure": "a calculated one from the Alexandria database"}, "values": {"filled_shells": {"Co 3d": {"electrons_per_atom": 7.5, "centre_eV": -2.92, "lower_mark_eV": -5.3, "upper_mark_eV": -0.8}, "Pt 5d": {"electrons_per_atom": 9.0, "centre_eV": -3.52, "lower_mark_eV": -6.1, "upper_mark_eV": -0.9}, "Cu 3d": {"electrons_per_atom": 9.7, "centre_eV": -2.32, "lower_mark_eV": -4.2, "upper_mark_eV": -0.9}}, "states_at_the_fermi_level_per_eV_per_atom": 0.79, "mean_states_per_eV_per_atom_in_ranges_from_the_fermi_level": {"−1.5 to 0 eV": 1.29, "−0.3 to 0 eV": 0.72, "0 to 0.3 eV": 0.9, "0 to 1.5 eV": 0.57}, "shares_at_the_fermi_level_percent": {"Pt 5d": 75, "Co 3d": 6, "Cu 3d": 5, "the rest": 14}, "states_at_the_fermi_level_per_eV_per_atom_of_its_element": {"Co 3d": 0.52, "Pt 5d": 0.79, "Cu 3d": 0.25}}, "ground_state": {"method": "r²SCAN", "program": "our DFT code", "energy_above_hull_meV_per_atom": 1, "magnetic_order": "antiferromagnetic"}, "notes_on_the_results": {"notes": ["Within 1.5 eV of the Fermi level the density of states, per eV and atom and averaged over about 0.1 eV, is highest (1.98) at −0.85 eV. Within 1.5 eV of the Fermi level it is lowest (0.22) at the upper end of that range."]}, "run_times": {"this_property": ["Our DFT code, r²SCAN single point with density of states (24 atoms, 135 k-points, 918-point k-mesh for the density of states, spin-polarised): 3.4 min on 16 vCPUs (Intel Xeon)."]}}